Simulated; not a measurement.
{"formula": "Ti2MoRu", "space_group": "P4/mmm", "property": "plasma frequency and Fermi velocity", "method": {"name": "r²SCAN", "program": "The DFT code and BoltzTraP2 26.3.1", "known_error": "In our tests on 28 metals, its plasma frequencies missed the measured ones by 13% in the median and were mostly too high, most of all in the magnets Fe and FeSn, at 1.7 and 2.6 times the measured."}, "notes": ["BoltzTraP2 interpolated the bands from 312 irreducible k-points. The sums over the Fermi surface are at 300 K, without spin–orbit coupling. The plasma frequency is Drude's, unscreened. All electrons are taken to have one mean free path λ, which isn't calculated. Correlations that make electrons heavier are left out."], "structure": {"cell": {"a": 3.09, "c": 6.301}, "sites": [["Ti", "2g", 0, 0, 0.2569], ["Mo", "1c", 0.5, 0.5, 0], ["Ru", "1d", 0.5, 0.5, 0.5]], "relaxed_in": "r²SCAN", "starting_structure": "a calculated one from the Alexandria database"}, "values": {"plasma_frequency_eV": 6.59, "rms_fermi_velocity_1e5_m_per_s": 5.9, "resistivity_times_mean_free_path_1e-16_ohm_m2": 7.06, "lowest_plasma_frequency_eV": 6.2, "highest_plasma_frequency_eV": 6.77, "resistivity_times_mean_free_path_along_best_axis_1e-16_ohm_m2": 6.46, "resistivity_times_mean_free_path_along_worst_axis_1e-16_ohm_m2": 8.7}, "ground_state": {"method": "r²SCAN", "program": "dft", "energy_above_hull_meV_per_atom": 61, "magnetic_order": "none"}, "notes_on_the_results": {"notes": ["The plasma frequency is 6.77 eV in the ab plane and 6.20 along c, with a root mean square of 6.59. On their own k-mesh, these sums have 0.72 states per eV and atom at the Fermi level.", "The resistivity times λ is 6.46 × 10⁻¹⁶ Ω m² in the ab plane and 8.70 along c, with a harmonic mean of 7.06."]}, "run_times": {"this_property": ["r²SCAN single point with band energies, 3 runs (4 atoms, 810 k-points): from 9 s (bands at 126 k-points) to 12 s (bands at 320 k-points) on 4 vCPUs (AMD EPYC), summing to 30 s.", "BoltzTraP2, band interpolation and Boltzmann transport, 2 runs (4 atoms, 4 bands): 8 s (126 irreducible k-points) and 10 s (312 irreducible k-points) on 4 vCPUs (AMD EPYC).", "Together these used 3.2 vCPU-minutes."]}}